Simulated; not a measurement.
{"formula": "MgPtSi", "space_group": "Pnma", "property": "phonon spectrum", "method": {"name": "harmonic phonons by finite displacements in r²SCAN", "program": "The DFT code for the forces and phonopy 4.13 for the interpolation, with our own scripts for the force constants and sums", "known_error": "In our tests on crystals that r²SCAN makes metals without moments, the entropy at 298 K was typically 2% from the measured one and at worst 13% too low (13 crystals), the highest optical frequency at Γ, without any longitudinal shift, typically 4% and at worst 14% (14), and the zone's boundary wasn't tested."}, "notes": ["The force constants are from frozen waves at 10 distinct wavevectors, on a superlattice that is at least 13 Å across.", "The electrons are smeared by 0.15 eV, which weakens any anomaly that comes from the Fermi surface.", "The sums over the modes are given whether or not the crystal survives to each temperature, and leave out anharmonicity, thermal expansion and the electrons' part.", "The k-points can move a metal's low modes far: in our tests a denser mesh raised one by half in one metal, and made a large imaginary one real in another.", "An instability that the Fermi surface causes between the calculated wavevectors could be missed, as could a weak one to a uniform strain.", "The Debye temperature is that of a Debye spectrum with the same mean frequency, and can lie far from the usual one, which rests on the sound waves.", "The dispersion's lines are in the reciprocal axes of the conventional cell, and run from Γ up to the wave that doubles the primitive cell. A point with * is interpolated, which is least sure for the lowest branches, and can make a real mode imaginary.", "Wavevectors q are in the reciprocal axes of the conventional cell.", "The values leave out spin–orbit coupling."], "values": {"has_imaginary_modes": false, "highest_frequency_cm-1": 396, "optical_frequencies_at_gamma_cm-1": [54, 57, 71, 78, 82, 94, 103, 112, 123, 150, 161, 176, 178, 188, 194, 198, 200, 207, 220, 250, 264, 282, 299, 299, 306, 326, 330, 337, 343, 345, 356, 362, 390], "frequencies_at_zone_boundary_cm-1": {"q = (1/2, 0, 0)": [31, 31, 38, 38, 71, 71, 79, 79, 87, 87, 119, 119, 156, 156, 186, 186, 186, 186, 201, 201, 223, 223, 234, 234, 294, 294, 301, 301, 335, 335, 335, 335, 349, 349, 376, 376], "q = (0, 1/2, 0)": [31, 31, 75, 75, 96, 96, 97, 97, 104, 104, 113, 113, 151, 151, 158, 158, 197, 197, 206, 206, 220, 220, 243, 243, 278, 278, 316, 316, 339, 339, 344, 344, 364, 364, 396, 396], "q = (0, 1/2, 1/2)": [36, 36, 66, 66, 89, 89, 93, 93, 118, 118, 118, 118, 151, 151, 169, 169, 172, 172, 218, 218, 225, 225, 241, 241, 278, 278, 315, 315, 334, 334, 344, 344, 370, 370, 391, 391], "q = (0, 0, 1/2)": [41, 41, 51, 51, 72, 72, 90, 90, 93, 93, 103, 103, 154, 154, 178, 178, 189, 189, 200, 200, 211, 211, 259, 259, 281, 281, 308, 308, 325, 325, 344, 344, 350, 350, 365, 365], "q = (1/2, 0, 1/2)": [57, 57, 57, 57, 58, 58, 70, 70, 92, 92, 112, 112, 155, 155, 186, 186, 187, 187, 200, 200, 223, 223, 227, 227, 298, 298, 298, 298, 336, 336, 344, 344, 347, 347, 360, 360], "q = (1/2, 1/2, 0)": [67, 67, 67, 67, 100, 100, 100, 100, 110, 110, 110, 110, 153, 153, 153, 153, 195, 195, 195, 195, 229, 229, 229, 229, 298, 298, 298, 298, 342, 342, 342, 342, 385, 385, 385, 385], "q = (1/2, 1/2, 1/2)": [67, 67, 67, 67, 91, 91, 91, 91, 120, 120, 120, 120, 157, 157, 157, 157, 192, 192, 192, 192, 229, 229, 229, 229, 297, 297, 297, 297, 343, 343, 343, 343, 383, 383, 383, 383]}, "dispersion_cm-1": {"(ζ, 0, 0)": {"ζ = 0": [0, 0, 0, 54, 57, 71, 78, 82, 94, 103, 112, 123, 150, 161, 176, 178, 188, 194, 198, 200, 207, 220, 250, 264, 282, 299, 299, 306, 326, 330, 337, 343, 345, 356, 362, 390], "ζ = 1/4*": [20, 22, 40, 52, 59, 70, 76, 80, 87, 98, 116, 121, 156, 159, 178, 180, 192, 192, 195, 197, 213, 220, 242, 254, 288, 297, 299, 305, 329, 336, 337, 340, 341, 359, 364, 386], "ζ = 1/2": [31, 31, 38, 38, 71, 71, 79, 79, 87, 87, 119, 119, 156, 156, 186, 186, 186, 186, 201, 201, 223, 223, 234, 234, 294, 294, 301, 301, 335, 335, 335, 335, 349, 349, 376, 376]}, "(0, ζ, 0)": {"ζ = 0": [0, 0, 0, 54, 57, 71, 78, 82, 94, 103, 112, 123, 150, 161, 176, 178, 188, 194, 198, 200, 207, 220, 250, 264, 282, 299, 299, 306, 326, 330, 337, 343, 345, 356, 362, 390], "ζ = 1/4*": [27, 40, 51, 82, 84, 87, 87, 89, 91, 101, 107, 115, 143, 164, 167, 174, 188, 198, 198, 200, 219, 228, 234, 238, 289, 296, 297, 311, 328, 336, 342, 351, 354, 372, 378, 388], "ζ = 1/2": [31, 31, 75, 75, 96, 96, 97, 97, 104, 104, 113, 113, 151, 151, 158, 158, 197, 197, 206, 206, 220, 220, 243, 243, 278, 278, 316, 316, 339, 339, 344, 344, 364, 364, 396, 396]}, "(0, 0, ζ)": {"ζ = 0": [0, 0, 0, 54, 57, 71, 78, 82, 94, 103, 112, 123, 150, 161, 176, 178, 188, 194, 198, 200, 207, 220, 250, 264, 282, 299, 299, 306, 326, 330, 337, 343, 345, 356, 362, 390], "ζ = 1/4*": [24, 25, 50, 60, 63, 66, 77, 83, 94, 97, 107, 119, 151, 158, 176, 183, 183, 193, 198, 204, 205, 217, 254, 263, 279, 290, 304, 308, 326, 328, 337, 345, 351, 353, 358, 382], "ζ = 1/2": [41, 41, 51, 51, 72, 72, 90, 90, 93, 93, 103, 103, 154, 154, 178, 178, 189, 189, 200, 200, 211, 211, 259, 259, 281, 281, 308, 308, 325, 325, 344, 344, 350, 350, 365, 365]}}, "density_of_states": {"bin_width_cm-1": 20, "percent_of_modes": [0, 2, 5, 7, 11, 8, 0, 6, 4, 9, 4, 6, 3, 0, 7, 4, 6, 8, 5, 3]}, "mean_frequency_cm-1": 204, "mean_frequency_by_element_cm-1": {"Mg": 214, "Pt": 93, "Si": 306}, "debye_temperature_of_the_mean_frequency_K": 392, "widest_gap_cm-1": 20, "branch_groups": [{"branches": 12, "range_cm-1": [0, 123], "kinetic_energy_percent": {"Pt": 93}}, {"branches": 12, "range_cm-1": [143, 264], "kinetic_energy_percent": {"Mg": 82, "Si": 14}}, {"branches": 4, "range_cm-1": [278, 318], "kinetic_energy_percent": {"Si": 70, "Mg": 28}}, {"branches": 8, "range_cm-1": [325, 396], "kinetic_energy_percent": {"Si": 88}}], "zero_point_energy_meV_per_atom": 38.0, "vibrational_free_energy_meV_per_atom": {"50 K": 37, "100 K": 34, "200 K": 16, "298 K": -11, "600 K": -137, "1000 K": -362}, "vibrational_entropy_J_per_K_mol_atoms": {"50 K": 3.7, "100 K": 10.5, "200 K": 22.4, "298 K": 31.0, "600 K": 47.5, "1000 K": 60.1}, "isochoric_heat_capacity_J_per_K_mol_atoms": {"50 K": 6.5, "100 K": 13.5, "200 K": 20.3, "298 K": 22.6, "600 K": 24.3, "1000 K": 24.7}, "isochoric_specific_heat_at_298_K_J_per_g_K": 0.274, "mean_on_site_force_constant_N_per_m": {"Mg": 70, "Pt": 130, "Si": 165}, "rms_displacement_along_one_axis_at_298_K_Å": {"Mg": 0.1, "Pt": 0.09, "Si": 0.086}, "rms_displacement_along_one_axis_at_0_K_Å": {"Mg": 0.06, "Pt": 0.034, "Si": 0.049}, "rms_displacement_by_axis_at_298_K_Å": {"Mg": {"a": 0.101, "b": 0.102, "c": 0.098}, "Pt": {"a": 0.1, "b": 0.086, "c": 0.082}, "Si": {"a": 0.091, "b": 0.078, "c": 0.089}}}, "structure": {"cell": {"a": 6.526, "b": 4.087, "c": 7.199}, "sites": [["Mg", "4c", 0.0067, 0.25, 0.1824], ["Pt", "4c", 0.1755, 0.25, 0.5665], ["Si", "4c", 0.2988, 0.25, 0.8819]], "relaxed_in": "r²SCAN", "starting_structure": "a calculated one from the Materials Cloud three-dimensional crystals database, as copied in the data set Massive Atomic Diversity"}, "ground_state": {"method": "r²SCAN", "program": "dft", "energy_above_hull_meV_per_atom": 2, "magnetic_order": "none"}, "notes_on_the_results": {"notes": ["The zone's boundary is listed only where a wave doubles the cell. The softest mode there has 88% of its kinetic energy on Pt. Pt moves furthest."]}, "run_times": {"this_property": ["r²SCAN single point, 69 runs: from 23 s (12 atoms, 512 k-points) to 3.3 min (48 atoms, 128 k-points) on 16 vCPUs, summing to 89 min.", "phonopy, phonon spectrum and thermal properties from given force constants (12 atoms): 1 s on 4 vCPUs (AMD EPYC).", "phonopy, phonon density of states from given force constants (12 atoms): 1 s on 4 vCPUs (AMD EPYC).", "phonopy, phonon dispersion from given force constants (12 atoms): 1 s on 4 vCPUs (AMD EPYC).", "Together these used 24 vCPU-hours."]}}